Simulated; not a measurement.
{"formula": "Mn2WO5", "space_group": "C2/c", "property": "magnetic ground state among collinear orders", "method": {"name": "r²SCAN+U (U = 1.7 eV on Mn and 3 eV on W)", "program": "dft", "known_error": "On oxides and halides with a U in our tests, it told rightly whether a magnet has a net moment or is an antiferromagnet in 158 of 184, missed measured ordered moments by 0.3 μB on average, and gave an order to 10 of 11 that really have none. Its competing phases and elements may have used any of our builds. Put on one zero, their energies agreed within 0.13 meV per atom in nine of ten, but about one magnetic run in fifty ended in another state."}, "notes": ["The moments are spins alone, and a site's is that within a sphere whose radius is about 0.4 of its atom's shortest bond.", "The values with spin–orbit coupling rest on a further run, with no atom moved and the spins started along c. All the others leave it out.", "In our tests on oxides of divalent Mn or Ni, the gap in r²SCAN with a U was mostly too narrow, by up to 1.8 eV."], "caution": "Some of these results are doubtful; see the notes after them.", "structure": {"cell": {"a": 10.829, "b": 5.187, "c": 7.274, "beta": 111.72}, "sites": [["Mn", "8f", 0.1435, 0.4982, 0.2555], ["W", "4a", 0, 0, 0], ["O", "4e", 0, 0.8436, 0.25], ["O", "8f", 0.0801, 0.3092, 0.4614], ["O", "8f", 0.1698, 0.1469, 0.1366]], "relaxed_in": "r²SCAN+U (U = 1.7 eV on Mn and 3 eV on W)", "starting_structure": "a calculated one from the Alexandria database"}, "values": {"magnetic_order": "antiferromagnetic", "kind_of_order_is_decided_in_this_method": true, "net_moment_μB_per_formula_unit": 0.0, "site_moments_μB": {"Mn": [4.07, -4.07], "W": [0.03, -0.03]}, "with_spin_orbit": {"sizes_of_spin_moments_μB": {"Mn": 4.07}}, "without_it_on_the_same_k_points": {"sizes_of_spin_moments_μB": {"Mn": 4.07}}, "list_of_orders": [{"order": "spins opposed in none of the Mn–Mn pairs at 3.10 Å, all at 3.49 Å and all at 3.64 Å", "energy_meV_per_magnetic_atom": -17.8}, {"order": "the ground state's order (spins opposed in all of the Mn–Mn pairs at 3.10 Å, all at 3.49 Å and all at 3.64 Å)", "energy_meV_per_magnetic_atom": -17.5}, {"order": "spins opposed in all of the Mn–Mn pairs at 3.10 Å, all at 3.49 Å and none at 3.64 Å", "energy_meV_per_magnetic_atom": -16.5}, {"order": "spins opposed in none of the Mn–Mn pairs at 3.10 Å, all at 3.49 Å and none at 3.64 Å", "energy_meV_per_magnetic_atom": -14.9}, {"order": "parallel spins", "energy_meV_per_magnetic_atom": 0}]}, "ground_state": {"method": "r²SCAN+U", "program": "dft", "energy_above_hull_meV_per_atom": 50}, "notes_on_the_results": {"notes": ["By their coarse meshes of k-points, the list's energies can be several meV off.", "Spins are opposed in all of the Mn–Mn pairs at 3.08 Å and in all at 3.49 Å. The spins form (1 1 −1) layers 0.9 to 1.1 Å apart, two up and two down.", "This is the lowest state found from 11 collinear starts. The list's distances and energies, per Mn, are from rougher runs with fewer k-points, on the structure relaxed from parallel spins. With the two compared states relaxed and with the full k-points, this state lies 18.3 meV per Mn below parallel spins. The order that is lowest in the list has no final run to set against this one, so the pattern of the opposed spins is in doubt. The list leaves out further states, from −12.9 up."]}}